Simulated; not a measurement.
{"formula": "Pd2In", "space_group": "Pnma", "property": "phonon-limited electrical resistivity", "method": {"name": "Harmonic phonons and their coupling to the electrons by linear response in r²SCAN, without spin–orbit coupling, and then the Boltzmann equation, whose result our own script scales to the converged plasma energy", "program": "dft", "known_error": "In our tests it gave 0.35 to 1.6 times the measured resistivities of 37 compounds, and typically 0.85 times."}, "notes": ["The mesh of phonons stands for a supercell 12 Å wide. The electrons' smearing of 0.4 eV, with which the phonons were calculated, can hide a weak charge-density wave. For the sums over the Fermi surface, the phonons and their coupling were interpolated onto a much denser mesh.", "The resistivity that is given without an axis is the inverse of the conductivity's mean over directions, the mean free path is a mean too, and the plasma energy a root mean square.", "In our tests on 20 superconductors, λ in r²SCAN was typically 1.5 times the value inferred from experiment."], "caution": "Some of these results are doubtful; see the notes after them.", "values": {"resistivity_300K_microohm_cm": 11, "resistivity_by_axis_300K_microohm_cm": {"a": 23, "b": 10, "c": 7.3}, "resistivity_rise_300K_percent_per_K": 0.35, "resistivity_77K_microohm_cm": 2.1, "resistivity_of_8nm_wire_along_best_of_three_axes_300K_microohm_cm": 15, "current_weighted_mean_free_path_300K_nm": 13, "drude_lifetime_300K_fs": 16, "electronic_thermal_conductivity_by_wiedemann_franz_300K_W_per_m_K": 68, "plasma_energy_eV": 5.3, "plasma_energy_by_axis_eV": {"a": 3.7, "b": 5.3, "c": 6.4}, "root_mean_square_fermi_speed_1e6_m_per_s": 0.66, "states_of_both_spins_at_fermi_level_per_eV_per_atom": 0.41, "electron_phonon_coupling_lambda": 0.27, "transport_electron_phonon_coupling": 0.27, "phonon_energy_below_which_half_of_the_transport_coupling_lies_meV": 12, "phonon_energy_below_which_half_of_the_resistivity_at_77K_lies_meV": 10}, "structure": {"cell": {"a": 5.654, "b": 4.234, "c": 8.278}, "sites": [["Pd", "4c", 0.0677, 0.25, 0.2301], ["Pd", "4c", 0.1578, 0.25, 0.572], ["In", "4c", 0.1772, 0.25, 0.9]], "relaxed_in": "r²SCAN", "starting_structure": "a calculated one from the Materials Project"}, "ground_state": {"method": "r²SCAN", "program": "dft", "energy_above_hull_meV_per_atom": 0, "magnetic_order": "none"}, "notes_on_the_results": {"notes": ["In μΩ cm, the resistivity is 1207 times the transport coupling, λ_tr, over the square of the plasma energy in eV, times 0.98 for how fully 300 K excites the phonons, and times 0.95 for the rest: the current favours the states that scatter least, and the bands change within kT of the Fermi level. The rise with temperature and the value at 77 K are by Ziman's formula, which at 77 K lay 10 to 80% above the full Boltzmann equation in our tests.", "The wire is a square one along c, the best of three directions at right angles, whose walls scatter every electron diffusely. Wires in other directions may differ: in our two tests on cubic metals, they gave up to 7% more in NiAl, and about twice as much in ReO₃.", "The mean free path isn't scaled to the converged plasma energy, and its convergence with the mesh for the Fermi surface wasn't checked. With an eighth of the points on the mesh for the Fermi surface, the resistivity comes out within 1%, and the wire's differs by 1%. The full mesh's density of states is within 3% of the converged one. The phonons' own mesh wasn't refined. At q = (0, 0, 0.5), q = (0, 0.5, 0.5), q = (0.5, 0, 0.5) and q = (0.5, 0.5, 0.5) in the reciprocal axes of the cell that is given, where a distortion would double the primitive cell, the phonons are merely interpolated, so an instability there could be missed."]}, "run_times": {"this_property": ["r²SCAN single point (12 atoms, 48 k-points): 8 s on 4 vCPUs (AMD EPYC).", "r²SCAN single point (12 atoms, 480 k-points): 8 s on 16 vCPUs (AMD EPYC).", "r²SCAN relaxation (12 atoms, 210 k-points, 5 steps): 16 s on 16 vCPUs (AMD EPYC).", "r²SCAN DFPT electron–phonon coupling with its ground state, Boltzmann resistivity and Eliashberg equations (12 atoms, 216 k-points, 8-point q-mesh, 4,096-point fine k- and q-mesh): 34 min on 60 vCPUs (AMD EPYC).", "Together these used 34 vCPU-hours."]}}